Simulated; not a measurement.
{"subject": "Diffusion of Os along the coincidence interface of Ru(0001) with Ti-terminated TiN(111)", "series": ["Solutes and the host's own atoms diffusing along the coincidence interface of Ru(0001) with Ti-terminated TiN(111), in which the moving element changes", "Diffusion of Os along interfaces of Ru (hcp), in which the liner or cap changes"], "method": "Plane-wave PAW r²SCAN, at a cutoff of 540 eV, with no spin–orbit coupling, zero-point energy, tunnelling or entropy. The periodic cell has 187 sites and one defect, 10.8 Å from its images. Its size is fixed, as are the atoms at its second interface, 12.9 Å away through the Ru and 9.5 Å on the other side. The perfect crystal's cell has 96 sites, and meshes that are about as dense. A learned potential proposed the defect's forms and the hops between them, some of several atoms at once, from 4.5 Å into the Ru, where heights are negative, to 1.0 Å beyond the interface. The guest wasn't tried on the sites of the TiN or inside that, where it may lie lower. An optimiser of ours then relaxed on r²SCAN's forces the forms that might be lowest, and the forms and saddles of the lowest routes, aiming at 0.03 eV/Å, on 4 k-points and with a Gaussian smearing of 0.25 eV. Those runs had no spin. It passed by those of the host's hops that the potential, corrected by the case's DFT results, put about 0.3 eV or more under their route's top. Hops in which atoms pass from site to site in a ring round the cell were left out. Each relaxed hop was traced from end to end, in steps that move no atom by more than about 1 Å, so a short one may have no points but its ends and its top. No frequencies were calculated. Each energy is a single point on 25 k-points, with a search for lower electronic states, extrapolated from a smearing of 0.15 eV. There the program solves a few k-points and interpolates to the rest, and the search's trials take a coarser mesh. The other methods are such single points on r²SCAN's deciding structures, on 25 k-points, scaled to their own volume of Ru: PBEsol (480 eV, lengths × 0.9954) and RPBE (480 eV, lengths × 1.0116). Lengths, charges and moments are r²SCAN's. A route is a chain of hops that carries Os on without end, at least partly along the named direction, and its migration barrier is its highest point over that defect's lowest form. A guest and its vacancy or extra atom travel together, within about half the cell's width, so routes on which they part are left out. Each activation energy counts from the lowest state in its own cell, so where the interface binds the mover it can have a higher one than the crystal and still carry more. An activation energy adds the cost of forming that defect from the lowest state of Os in the same cell, with the host's atoms taken from or given to the perfect crystal.", "known_errors": "In random cases without a gap, a second search, twice as hard and on another potential, changed the easiest direction's value by 0.03 eV on average (2% of the mean value), and by over 0.1 eV in 4 of 32, and the other direction's by 0.02 eV on average (1% of the mean value), and by over 0.1 eV in 3 of 32. In tests, mostly of metals' grain boundaries, a new search in a cell of about twice the area changed the easiest direction's value by 0.15 eV on average (8% of the mean value), and by over 0.1 eV in 7 of 12, and the other direction's by 0.13 eV on average (6% of the mean value), and by over 0.1 eV in 3 of 11. One ordered boundary or interface at 0 K isn't a real one, which is more disordered and has many routes.", "lab_check": "This sort missed its lab check, of activation energies along wires' interfaces. Differences between liners or caps were off by 0.39 eV, or 128% of their measured size. Real liners and caps are often amorphous, and ours are crystals.", "clean_interface": {"method": "r²SCAN", "surface_cells_of_wire_and_partner": [16, 13], "angle_between_their_shortest_lattice_vectors_deg": 13.9, "wire_strain_percent": 0, "partner_principal_strains_percent": [0.3, 0.3], "wire_thickness_A": 12.9, "partner_thickness_A": 9.5, "wire_atoms_in_a_full_layer": 16, "wire_atoms_added_at_the_interface": 0, "wires_outer_layers": [{"atoms": 16, "spacing_from_the_partners_first_layer_A": 2.24}], "pairs_across_the_interface": {"Ru-N": {"shortest_A": 3.45}, "Ru-Ti": {"shortest_A": 2.41, "within_3.67_A": {"pairs_per_nm2": 53.3, "mean_A": 2.99}}}, "work_of_separation_J_m2": 5.19, "work_of_parting_one_layer_within_the_wire_J_m2": 4.95, "found_by": "learned potentials' searches over translations and the number of the wire's atoms, with the lowest forms relaxed in r²SCAN. The orientation and termination were chosen, and the interface was kept sharp."}, "in_the_perfect_crystal": [{"defect": "Os on a site", "searched": {"PET-MAD": {"starts": 5, "forms": 1}, "r²SCAN": {"forms": 1}}, "forms": [{"form": "A", "Os": {"neighbours_A": {"Ru": [2.64, 2.64, 2.64, 2.64, 2.64, 2.64, 2.7, 2.7, 2.7, 2.71, 2.71, 2.71]}, "next_atom_beyond_those_A": 3.78, "Voronoi_volume_A3": 13.5, "from_the_nearest_Ru_site_A": 0.0, "Bader_charge_e": -0.12}, "over_the_lowest_form_eV": {"r²SCAN": 0.0}}], "lowest_form_over_the_lowest_state_of_Os_here_eV": {"r²SCAN": 0.0, "PBEsol": 0.0, "RPBE": 0.0}}, {"defect": "Os in place of Ru, with one Ru vacancy", "searched": {"PET-MAD": {"starts": 40, "forms": 12, "paths": 26}, "r²SCAN": {"forms": 12, "paths": 1}}, "forms": [{"form": "A", "Os": {"neighbours_A": {"Ru": [2.63, 2.63, 2.64, 2.64, 2.64, 2.65, 2.7, 2.7, 2.71, 2.71, 2.71, 2.71]}, "next_atom_beyond_those_A": 3.78, "Voronoi_volume_A3": 13.5, "from_the_nearest_Ru_site_A": 0.02, "Bader_charge_e": -0.13}, "emptiest_Ru_site_before_it_was_emptied": {"neighbours_A": {"Ru": [2.64, 2.64, 2.64, 2.64, 2.64, 2.64, 2.7, 2.7, 2.7, 2.7, 2.7, 2.7]}, "next_atom_beyond_those_A": 3.78, "Voronoi_volume_A3": 13.5}, "nearest_atom_to_that_site_now_A": 2.61, "Os_to_that_A": 3.77, "over_the_lowest_form_eV": {"r²SCAN": 0.0}}, {"form": "B", "Os": {"neighbours_A": {"Ru": [2.63, 2.63, 2.63, 2.63, 2.65, 2.65, 2.69, 2.69, 2.71, 2.71, 2.72]}, "next_atom_beyond_those_A": 3.75, "Voronoi_volume_A3": 14.4, "from_the_nearest_Ru_site_A": 0.01, "Bader_charge_e": -0.13}, "emptiest_Ru_site_before_it_was_emptied": {"neighbours_A": {"Ru": [2.64, 2.64, 2.64, 2.64, 2.64, 2.64, 2.7, 2.7, 2.7, 2.7, 2.7, 2.7]}, "next_atom_beyond_those_A": 3.78, "Voronoi_volume_A3": 13.5}, "nearest_atom_to_that_site_now_A": 2.6, "Os_to_that_A": 2.69, "over_the_lowest_form_eV": {"r²SCAN": 0.04}}, {"form": "C", "Os": {"neighbours_A": {"Ru": [2.63, 2.63, 2.63, 2.64, 2.64, 2.65, 2.7, 2.7, 2.7, 2.7, 2.7, 2.7]}, "next_atom_beyond_those_A": 3.78, "Voronoi_volume_A3": 13.4, "from_the_nearest_Ru_site_A": 0.0, "Bader_charge_e": -0.12}, "emptiest_Ru_site_before_it_was_emptied": {"neighbours_A": {"Ru": [2.64, 2.64, 2.64, 2.64, 2.64, 2.64, 2.7, 2.7, 2.7, 2.7, 2.7, 2.7]}, "next_atom_beyond_those_A": 3.78, "Voronoi_volume_A3": 13.5}, "nearest_atom_to_that_site_now_A": 2.61, "Os_to_that_A": 4.26, "over_the_lowest_form_eV": {"r²SCAN": 0.06}}], "lowest_form_over_the_lowest_state_of_Os_here_eV": {"r²SCAN": 2.87, "PBEsol": 3.09, "RPBE": 2.7}, "main_hops": [{"hop": 1, "between_forms": ["B", "B"], "atoms_that_move_A": [["Os", 2.68]], "Os_at_the_top": {"neighbours_A": {"Ru": [2.4, 2.45, 2.45, 2.54, 2.79, 2.79, 2.79, 2.79]}, "next_atom_beyond_those_A": 3.48, "Voronoi_volume_A3": 16.7, "Bader_charge_e": -0.02}, "top_over_its_two_ends_eV": {"r²SCAN": [2.7, 2.7]}, "top_over_the_lowest_form_eV": {"r²SCAN": 2.74}}], "lowest_route_in_any_direction": {"hops_in_a_repeat": 4, "repeat_A": 2.7, "highest_hop": 1, "migration_barrier_eV": {"r²SCAN": 2.74, "PBEsol": 2.8, "RPBE": 2.53}}}, {"defect": "Os as an interstitial, or on a site beside an interstitial Ru atom", "not_calculated": "The learned potential put this defect's forms, and any routes that it found, over 1 eV above another's."}], "at_the_interface": [{"defect": "Os on a site", "searched": {"PET-MAD": {"starts": 28, "forms": 12}, "r²SCAN": {"forms": 11}}, "forms": [{"form": "A", "Os": {"height_A": -3.22, "neighbours_A": {"Ru": [2.64, 2.64, 2.64, 2.65, 2.65, 2.65, 2.7, 2.7, 2.7, 2.7, 2.7, 2.7]}, "next_atom_beyond_those_A": 3.78, "Voronoi_volume_A3": 13.5, "from_the_nearest_Ru_site_A": 0.0, "Bader_charge_e": -0.1}, "over_the_lowest_form_eV": {"r²SCAN": 0.0}}, {"form": "B", "Os": {"height_A": -1.13, "neighbours_A": {"Ru": [2.63, 2.63, 2.63, 2.64, 2.64, 2.65, 2.73, 2.73, 2.73], "Ti": [2.84, 2.84, 2.85]}, "next_atom_beyond_those_A": 3.47, "Voronoi_volume_A3": 14.0, "from_the_nearest_Ru_site_A": 0.02, "Bader_charge_e": -0.65}, "over_the_lowest_form_eV": {"r²SCAN": 0.01}}, {"form": "C", "Os": {"height_A": -1.13, "neighbours_A": {"Ti": [2.58, 2.89], "Ru": [2.62, 2.63, 2.64, 2.64, 2.66, 2.67, 2.73, 2.75, 2.8]}, "next_atom_beyond_those_A": 3.25, "Voronoi_volume_A3": 14.2, "from_the_nearest_Ru_site_A": 0.02, "Bader_charge_e": -0.65}, "over_the_lowest_form_eV": {"r²SCAN": 0.04}}], "lowest_form_over_the_lowest_state_of_Os_here_eV": {"r²SCAN": 0.0, "PBEsol": 0.0, "RPBE": 0.0}}, {"defect": "Os in place of Ru, with one Ru vacancy", "searched": {"PET-MAD": {"starts": 292, "forms": 263, "paths": 275}, "r²SCAN": {"forms": 34, "paths": 10, "further_tops_looked_at": 4}}, "forms": [{"form": "A", "Os": {"height_A": -3.23, "neighbours_A": {"Ru": [2.61, 2.62, 2.64, 2.64, 2.65, 2.68, 2.69, 2.69, 2.7, 2.71, 2.72, 2.77]}, "next_atom_beyond_those_A": 3.71, "Voronoi_volume_A3": 13.5, "from_the_nearest_Ru_site_A": 0.08, "Bader_charge_e": -0.1}, "emptiest_Ru_site_before_it_was_emptied": {"height_A": -1.21, "neighbours_A": {"Ti": [2.41], "Ru": [2.59, 2.59, 2.63, 2.67, 2.67, 2.68, 2.68, 2.69, 2.75]}, "next_atom_beyond_those_A": 3.48, "Voronoi_volume_A3": 14.1}, "nearest_atom_to_that_site_now_A": 2.17, "Os_to_that_A": 4.69, "over_the_lowest_form_eV": {"r²SCAN": 0.0}}, {"form": "B", "Os": {"height_A": -1.12, "neighbours_A": {"Ti": [2.48, 3.07, 3.21], "Ru": [2.62, 2.62, 2.65, 2.66, 2.67, 2.74, 2.74, 2.75]}, "next_atom_beyond_those_A": 3.63, "Voronoi_volume_A3": 15.3, "from_the_nearest_Ru_site_A": 0.08, "Bader_charge_e": -0.69}, "emptiest_Ru_site_before_it_was_emptied": {"height_A": -1.21, "neighbours_A": {"Ti": [2.41], "Ru": [2.59, 2.59, 2.63, 2.67, 2.67, 2.68, 2.68, 2.69, 2.75]}, "next_atom_beyond_those_A": 3.48, "Voronoi_volume_A3": 14.1}, "nearest_atom_to_that_site_now_A": 2.17, "Os_to_that_A": 2.59, "over_the_lowest_form_eV": {"r²SCAN": 0.07}}, {"form": "C", "Os": {"height_A": -1.12, "neighbours_A": {"Ti": [2.61, 2.82], "Ru": [2.62, 2.62, 2.63, 2.64, 2.66, 2.67, 2.77, 2.8]}, "next_atom_beyond_those_A": 3.24, "Voronoi_volume_A3": 15.3, "from_the_nearest_Ru_site_A": 0.08, "Bader_charge_e": -0.73}, "emptiest_Ru_site_before_it_was_emptied": {"height_A": -1.1, "neighbours_A": {"Ti": [2.55, 2.86], "Ru": [2.64, 2.65, 2.65, 2.66, 2.67, 2.68, 2.73, 2.73, 2.79]}, "next_atom_beyond_those_A": 3.27, "Voronoi_volume_A3": 14.3}, "nearest_atom_to_that_site_now_A": 2.41, "Os_to_that_A": 2.76, "over_the_lowest_form_eV": {"r²SCAN": 0.71}}, {"form": "D", "Os": {"height_A": -1.11, "neighbours_A": {"Ti": [2.62, 2.8], "Ru": [2.62, 2.63, 2.64, 2.65, 2.66, 2.67, 2.71, 2.78]}, "next_atom_beyond_those_A": 3.19, "Voronoi_volume_A3": 15.1, "from_the_nearest_Ru_site_A": 0.08, "Bader_charge_e": -0.73}, "emptiest_Ru_site_before_it_was_emptied": {"height_A": -1.11, "neighbours_A": {"Ti": [2.54, 2.89], "Ru": [2.63, 2.64, 2.64, 2.64, 2.66, 2.69, 2.73, 2.75, 2.8]}, "next_atom_beyond_those_A": 3.24, "Voronoi_volume_A3": 14.2}, "nearest_atom_to_that_site_now_A": 2.42, "Os_to_that_A": 2.78, "over_the_lowest_form_eV": {"r²SCAN": 0.72}}], "lowest_form_over_the_lowest_state_of_Os_here_eV": {"r²SCAN": 1.69, "PBEsol": 1.83, "RPBE": 1.59}, "main_hops": [{"hop": 1, "between_forms": ["one that isn't listed", "one that isn't listed"], "atoms_that_move_A": [["Ru", 2.57]], "Ru_at_the_top": {"height_A": -0.94, "neighbours_A": {"Ti": [2.31], "Os": [2.5], "Ru": [2.53, 2.58]}, "next_atom_beyond_those_A": 2.96, "Voronoi_volume_A3": 17.6, "Bader_charge_e": -0.53}, "top_over_the_lowest_form_eV": {"r²SCAN": 2.52}}, {"hop": 2, "between_forms": ["one that isn't listed", "one that isn't listed"], "atoms_that_move_A": [["Ru", 2.69]], "Ru_at_the_top": {"height_A": -0.89, "neighbours_A": {"Ru": [2.48, 2.55], "Ti": [2.52, 2.57], "Os": [2.54]}, "next_atom_beyond_those_A": 2.83, "Voronoi_volume_A3": 17.5, "Bader_charge_e": -0.61}, "top_over_the_lowest_form_eV": {"r²SCAN": 2.55}}, {"hop": 3, "between_forms": ["C", "D"], "atoms_that_move_A": [["Os", 2.81]], "Os_at_the_top": {"height_A": -0.92, "neighbours_A": {"Ru": [2.48, 2.52, 2.55], "Ti": [2.48, 2.58]}, "next_atom_beyond_those_A": 3.02, "Voronoi_volume_A3": 17.4, "Bader_charge_e": -0.86}, "top_over_its_two_ends_eV": {"r²SCAN": [1.83, 1.82]}, "top_over_the_lowest_form_eV": {"r²SCAN": 2.55}}], "lowest_route_along_[2-1-10]": {"hops_in_a_repeat": 16, "repeat_A": {"[2-1-10]": 10.82, "[01-10]": 0.0}, "highest_hop": 3, "migration_barrier_eV": {"r²SCAN": 2.55, "PBEsol": 2.67, "RPBE": 2.41}}, "lowest_route_along_[01-10]": {"hops_in_a_repeat": 16, "repeat_A": {"[2-1-10]": 5.41, "[01-10]": 9.37}, "highest_hop": 3, "migration_barrier_eV": {"r²SCAN": 2.55, "PBEsol": 2.67, "RPBE": 2.41}}}, {"defect": "Os as an interstitial, or on a site beside an interstitial Ru atom", "not_calculated": "The learned potential put this defect's forms, and any routes that it found, over 1 eV above another's."}], "result": {"in the perfect crystal": {"carried_in_r²SCAN_by": "Os in place of Ru, with one Ru vacancy", "activation_energy_eV": {"r²SCAN": 5.6, "PBEsol": 5.89, "RPBE": 5.23}}, "along [2-1-10]": {"carried_in_r²SCAN_by": "Os in place of Ru, with one Ru vacancy", "activation_energy_eV": {"r²SCAN": 4.23, "PBEsol": 4.51, "RPBE": 4.0}}, "along [01-10]": {"carried_in_r²SCAN_by": "Os in place of Ru, with one Ru vacancy", "activation_energy_eV": {"r²SCAN": 4.23, "PBEsol": 4.51, "RPBE": 4.0}}, "segregation_energy_eV_negative_if_bound": {"r²SCAN": -0.01, "PBEsol": 0.0, "RPBE": 0.0}, "easiest_top_over_the_lowest_state_in_the_perfect_crystal_eV": {"r²SCAN": 4.23, "PBEsol": 4.5, "RPBE": 4.0}, "easiest_direction_less_the_perfect_crystal_eV": {"r²SCAN": -1.37, "PBEsol": -1.39, "RPBE": -1.23}, "agreement": "The methods agree on the sign. In r²SCAN, PBEsol and RPBE the activation energy is lower along the interface. They span 0.16 eV, or 12% of the largest.", "with_the_segregation_energy_counted": {"about": "That difference plus the segregation energy is the change in the activation energy of the flux of Os, while it's dilute and in equilibrium with the perfect crystal. A strongly bound one soon fills its sites, and then gains less.", "easiest_direction_less_the_perfect_crystal_eV": {"r²SCAN": -1.38, "PBEsol": -1.39, "RPBE": -1.23}, "agreement": "The methods agree on the sign. In r²SCAN, PBEsol and RPBE that flux has a lower activation energy along the interface. They span 0.16 eV, or 12% of the largest."}, "log10_rates": {"about": "The common logarithm of (kT/h) exp(−E/kT), per second, with that activation energy as E. The prefactor is assumed, and entropies and correlation are left out, so it may be off by a few powers of ten.", "at_100_C": {"easiest direction": {"r²SCAN": -44.2, "PBEsol": -48.0, "RPBE": -41.1, "spread": 6.9}, "perfect crystal": {"r²SCAN": -62.7, "PBEsol": -66.7, "RPBE": -57.7, "spread": 9.0}}, "at_400_C": {"easiest direction": {"r²SCAN": -18.5, "PBEsol": -20.6, "RPBE": -16.8, "spread": 3.8}, "perfect crystal": {"r²SCAN": -28.8, "PBEsol": -31.0, "RPBE": -26.0, "spread": 5.0}}}}, "structures": {"of": "Os in place of Ru, with one Ru vacancy, at the interface, relaxed in r²SCAN", "cell_A": [[10.8172, 0.0, 0.0], [-5.4086, 9.368, 0.0], [5.4086, -3.1227, 22.3658]], "interface_at_z_A": 11.18, "symbols": "N N N N N N N N N N N N N Ti Ti Ti Ti Ti Ti Ti Ti Ti Ti Ti Ti Ti Ru Ru Ru Ru Ru Ru Ru Ru Ru Ru Ru Ru Ru Ru Ru Ru Ti Ti Ti Ti Ti Ti Ti Ti Ti Ti Ti Ti Ti N N N N N N N N N N N N N Ti Ti Ti Ti Ti Ti Ti Ti Ti Ti Ti Ti Ti N N N N N N N N N N N N N Ti Ti Ti Ti Ti Ti Ti Ti Ti Ti Ti Ti Ti Ru Ru Ru Ru Ru Ru Ru Ru Ru Ru Ru Ru Ru Ru Ru Ru Ru Ru Ru Ru Ru Ru Ru Ru Ru Ru Ru Ru Ru Ru Ru Ru Ru Ru Ru Ru Ru Ru Ru Ru Ru Ru Ru Ru Ru Ru Ru Ru Ru Ru Ru Ru Ru Ru Ru Ru Ru Ru Ru Ru Ru Ru Ru Ru Ru Ru Ru Ru Ru Ru Ru Ru Ru Ru Ru Ru Ru Ru Os", "lowest_form_A": [[9.99, 3.34, 18.35], [12.06, 1.21, 18.32], [2.09, 4.08, 18.36], [14.12, -0.96, 18.36], [4.12, 1.94, 18.35], [5.0, 4.84, 18.37], [0.02, 6.22, 18.4], [6.19, -0.24, 18.4], [7.04, 2.65, 18.37], [7.91, 5.51, 18.37], [8.33, -2.35, 18.4], [9.15, 0.51, 18.36], [11.24, -1.65, 18.35], [8.7, 2.21, 19.55], [10.82, 0.04, 19.5], [11.66, 2.86, 19.5], [12.87, -2.19, 19.55], [2.87, 0.72, 19.5], [3.78, 3.61, 19.55], [9.57, 5.0, 19.54], [4.91, -1.5, 19.53], [5.77, 1.47, 19.54], [6.65, 4.33, 19.54], [1.76, 5.74, 19.53], [7.88, -0.61, 19.53], [4.61, 6.52, 19.54], [1.18, 5.91, 21.86], [5.34, -1.08, 21.86], [3.97, 1.2, 21.75], [2.53, 3.52, 21.76], [3.86, 5.81, 21.76], [8.02, -1.2, 21.86], [6.76, 1.18, 21.76], [5.32, 3.51, 21.74], [6.6, 5.89, 21.74], [10.68, -1.15, 21.75], [9.41, 1.17, 21.76], [8.02, 3.59, 21.74], [9.32, 6.0, 21.76], [13.42, -1.06, 21.76], [12.06, 1.21, 21.77], [10.7, 3.58, 21.75], [7.54, 7.19, 12.3], [9.55, 5.03, 12.27], [5.04, -1.45, 12.33], [0.82, 2.89, 12.08], [1.66, 5.78, 12.31], [7.93, -0.75, 12.34], [3.03, 0.76, 12.31], [3.78, 3.67, 12.29], [4.62, 6.46, 12.29], [10.9, -0.09, 12.28], [5.88, 1.47, 12.29], [6.68, 4.33, 12.3], [8.74, 2.12, 12.27], [-1.62, 6.71, 13.48], [0.42, 4.53, 13.42], [1.27, 7.44, 13.51], [2.5, 2.43, 13.4], [3.34, 5.32, 13.48], [9.6, -1.21, 13.47], [4.63, 0.24, 13.49], [5.42, 3.14, 13.47], [6.28, 6.01, 13.47], [12.56, -0.48, 13.44], [7.5, 0.94, 13.48], [8.33, 3.81, 13.45], [10.44, 1.66, 13.39], [7.94, 5.51, 14.68], [10.02, 3.35, 14.62], [0.02, 6.23, 14.67], [12.09, 1.22, 14.61], [2.09, 4.07, 14.63], [2.93, 6.98, 14.68], [3.36, -0.97, 14.67], [4.18, 1.93, 14.67], [5.01, 4.82, 14.68], [11.26, -1.68, 14.67], [6.25, -0.24, 14.68], [7.08, 2.63, 14.67], [9.18, 0.48, 14.66], [9.59, 5.03, 15.91], [11.66, 2.88, 15.88], [1.68, 5.76, 15.92], [2.92, 0.73, 15.89], [3.74, 3.62, 15.9], [4.59, 6.5, 15.92], [5.0, -1.45, 15.93], [5.82, 1.45, 15.92], [6.67, 4.32, 15.92], [12.92, -2.16, 15.91], [7.92, -0.71, 15.93], [8.75, 2.16, 15.9], [10.83, 0.01, 15.89], [8.33, 3.83, 17.15], [10.4, 1.68, 17.14], [0.42, 4.56, 17.16], [12.49, -0.47, 17.15], [2.49, 2.42, 17.14], [3.33, 5.3, 17.16], [9.16, 6.72, 17.16], [4.57, 0.24, 17.17], [5.39, 3.14, 17.16], [6.26, 6.02, 17.16], [6.66, -1.92, 17.2], [7.48, 0.97, 17.16], [9.57, -1.19, 17.17], [10.66, 0.45, 1.59], [9.34, 2.79, 1.55], [7.99, 5.11, 1.53], [6.62, 7.46, 1.56], [2.57, 0.41, 1.59], [1.25, 2.79, 1.6], [-0.1, 5.11, 1.54], [-1.48, 7.43, 1.54], [5.26, 0.41, 1.54], [3.93, 2.77, 1.55], [2.59, 5.14, 1.54], [1.22, 7.46, 1.51], [7.96, 0.44, 1.54], [6.62, 2.77, 1.53], [5.28, 5.13, 1.53], [3.92, 7.49, 1.54], [9.3, -0.34, 3.66], [7.96, 2.0, 3.65], [6.61, 4.34, 3.65], [5.25, 6.68, 3.66], [1.2, -0.35, 3.69], [-0.15, 2.01, 3.68], [-1.5, 4.35, 3.67], [-2.85, 6.68, 3.66], [3.92, -0.36, 3.66], [2.57, 2.0, 3.68], [1.22, 4.36, 3.66], [-0.14, 6.68, 3.65], [6.61, -0.35, 3.65], [5.27, 1.99, 3.65], [3.92, 4.34, 3.67], [2.56, 6.69, 3.65], [7.94, 0.45, 5.83], [6.6, 2.79, 5.83], [5.24, 5.12, 5.83], [3.88, 7.46, 5.83], [10.64, 0.45, 5.81], [9.3, 2.8, 5.82], [7.94, 5.13, 5.83], [6.58, 7.46, 5.83], [2.54, 0.45, 5.82], [1.19, 2.8, 5.8], [-0.16, 5.14, 5.83], [-1.53, 7.47, 5.83], [5.24, 0.45, 5.83], [3.9, 2.78, 5.83], [2.54, 5.12, 5.83], [1.19, 7.47, 5.83], [9.27, -0.34, 7.93], [7.95, 2.03, 7.94], [6.59, 4.36, 7.96], [5.21, 6.67, 7.94], [11.96, -0.33, 7.92], [10.67, 2.05, 7.9], [9.29, 4.39, 7.95], [7.91, 6.7, 7.94], [3.86, -0.32, 7.93], [2.49, 2.03, 7.94], [1.18, 4.31, 7.94], [6.58, -0.32, 7.94], [5.26, 2.01, 7.95], [3.88, 4.32, 7.96], [2.52, 6.67, 7.95], [7.91, 0.46, 10.07], [6.64, 2.8, 10.1], [5.21, 5.09, 10.1], [3.79, 7.48, 10.08], [10.57, 0.55, 9.98], [9.4, 2.89, 10.06], [7.9, 5.19, 10.11], [6.47, 7.49, 10.09], [2.42, 0.46, 10.02], [-0.12, 5.17, 10.06], [-1.59, 7.53, 10.09], [5.22, 0.39, 10.08], [3.87, 2.68, 10.08], [2.5, 5.07, 10.08], [1.17, 7.51, 10.06], [-0.19, 6.72, 7.95]], "top_of_the_easiest_route_A": [[9.99, 3.34, 18.35], [12.06, 1.21, 18.32], [2.09, 4.08, 18.36], [14.12, -0.96, 18.36], [4.12, 1.94, 18.35], [5.0, 4.84, 18.37], [0.02, 6.22, 18.4], [6.19, -0.24, 18.4], [7.04, 2.65, 18.37], [7.91, 5.51, 18.37], [8.33, -2.35, 18.4], [9.15, 0.51, 18.36], [11.24, -1.65, 18.35], [8.7, 2.21, 19.55], [10.82, 0.04, 19.5], [11.66, 2.86, 19.5], [12.87, -2.19, 19.55], [2.87, 0.72, 19.5], [3.78, 3.61, 19.55], [9.57, 5.0, 19.54], [4.91, -1.5, 19.53], [5.77, 1.47, 19.54], [6.65, 4.33, 19.54], [1.76, 5.74, 19.53], [7.88, -0.61, 19.53], [4.61, 6.52, 19.54], [1.18, 5.91, 21.86], [5.34, -1.08, 21.86], [3.97, 1.2, 21.75], [2.53, 3.52, 21.76], [3.86, 5.81, 21.76], [8.02, -1.2, 21.86], [6.76, 1.18, 21.76], [5.32, 3.51, 21.74], [6.6, 5.89, 21.74], [10.68, -1.15, 21.75], [9.41, 1.17, 21.76], [8.02, 3.59, 21.74], [9.32, 6.0, 21.76], [13.42, -1.06, 21.76], [12.06, 1.21, 21.77], [10.7, 3.58, 21.75], [7.53, 7.21, 12.25], [9.53, 5.04, 12.27], [5.03, -1.44, 12.32], [0.74, 2.92, 12.32], [1.67, 5.77, 12.25], [7.91, -0.77, 12.26], [3.0, 0.8, 12.31], [3.74, 3.69, 12.24], [4.62, 6.5, 12.32], [10.89, -0.05, 12.32], [5.86, 1.48, 12.29], [6.66, 4.34, 12.32], [8.71, 2.13, 12.29], [-1.64, 6.72, 13.47], [0.4, 4.57, 13.48], [1.26, 7.43, 13.47], [2.48, 2.45, 13.43], [3.33, 5.32, 13.5], [9.58, -1.2, 13.43], [4.61, 0.25, 13.48], [5.39, 3.15, 13.45], [6.29, 6.0, 13.47], [12.54, -0.47, 13.44], [7.48, 0.93, 13.47], [8.32, 3.82, 13.46], [10.38, 1.65, 13.46], [7.93, 5.52, 14.67], [9.97, 3.35, 14.68], [0.01, 6.23, 14.67], [12.07, 1.21, 14.65], [2.08, 4.09, 14.66], [2.91, 6.98, 14.68], [3.34, -0.96, 14.66], [4.16, 1.94, 14.67], [5.0, 4.81, 14.68], [11.26, -1.68, 14.67], [6.24, -0.24, 14.67], [7.06, 2.63, 14.68], [9.15, 0.47, 14.65], [9.57, 5.04, 15.92], [11.65, 2.89, 15.9], [1.67, 5.77, 15.93], [2.92, 0.73, 15.9], [3.74, 3.62, 15.91], [4.59, 6.5, 15.92], [5.0, -1.44, 15.93], [5.81, 1.45, 15.92], [6.66, 4.33, 15.92], [12.91, -2.16, 15.91], [7.9, -0.72, 15.93], [8.72, 2.15, 15.91], [10.82, 0.0, 15.9], [8.32, 3.84, 17.16], [10.39, 1.68, 17.15], [0.42, 4.57, 17.16], [12.49, -0.47, 17.15], [2.49, 2.42, 17.15], [3.33, 5.3, 17.16], [9.16, 6.72, 17.16], [4.57, 0.24, 17.16], [5.39, 3.14, 17.16], [6.25, 6.02, 17.15], [6.65, -1.92, 17.19], [7.47, 0.97, 17.16], [9.57, -1.19, 17.17], [10.68, 0.45, 1.59], [9.35, 2.78, 1.55], [8.0, 5.11, 1.52], [6.62, 7.46, 1.56], [2.58, 0.4, 1.59], [1.26, 2.78, 1.59], [-0.09, 5.11, 1.53], [-1.47, 7.43, 1.54], [5.27, 0.41, 1.54], [3.94, 2.77, 1.55], [2.61, 5.13, 1.54], [1.23, 7.46, 1.5], [7.97, 0.44, 1.53], [6.63, 2.77, 1.52], [5.29, 5.13, 1.52], [3.93, 7.48, 1.55], [9.32, -0.34, 3.65], [7.98, 2.0, 3.65], [6.64, 4.34, 3.65], [5.27, 6.67, 3.66], [1.21, -0.36, 3.69], [-0.13, 2.01, 3.68], [-1.47, 4.35, 3.65], [-2.84, 6.67, 3.65], [3.93, -0.36, 3.66], [2.59, 1.99, 3.69], [1.24, 4.35, 3.65], [-0.13, 6.68, 3.65], [6.63, -0.34, 3.65], [5.28, 1.99, 3.65], [3.94, 4.34, 3.66], [2.57, 6.69, 3.64], [7.98, 0.44, 5.82], [6.63, 2.78, 5.82], [5.27, 5.11, 5.83], [3.91, 7.47, 5.82], [10.66, 0.44, 5.82], [9.32, 2.8, 5.82], [7.97, 5.13, 5.82], [6.6, 7.45, 5.83], [2.56, 0.42, 5.81], [1.23, 2.79, 5.8], [-0.13, 5.13, 5.81], [-1.5, 7.45, 5.82], [5.27, 0.44, 5.83], [3.93, 2.78, 5.83], [2.57, 5.12, 5.81], [1.2, 7.48, 5.77], [9.33, -0.37, 7.96], [8.01, 2.02, 7.92], [6.64, 4.32, 7.96], [5.2, 6.64, 7.94], [11.98, -0.36, 7.91], [10.68, 2.05, 7.88], [9.33, 4.38, 7.92], [7.92, 6.69, 7.93], [3.9, -0.36, 7.92], [2.58, 1.98, 7.91], [1.25, 4.35, 7.9], [-0.16, 6.69, 7.94], [6.63, -0.32, 7.94], [5.3, 2.0, 7.93], [3.88, 4.35, 8.0], [2.53, 6.7, 7.85], [8.01, 0.44, 10.08], [6.72, 2.72, 10.09], [5.35, 4.96, 10.11], [10.67, 0.61, 10.01], [9.42, 2.92, 10.08], [7.96, 5.16, 10.08], [6.28, 7.5, 10.13], [2.48, 0.34, 10.0], [1.31, 2.8, 9.99], [0.04, 5.16, 10.11], [-1.55, 7.47, 10.07], [5.24, 0.39, 10.07], [3.96, 2.61, 10.09], [1.1, 7.55, 10.02], [3.25, 6.25, 10.26]]}, "run_times": ["search for forms and paths on the learned potential PET-MAD, 15 runs (95 to 187 atoms): 2 to 2,906 s each on 8 vCPUs (AMD EPYC, Intel Xeon).", "search for forms and paths on the learned potential PET-MAD, 2 runs (186 to 188 atoms): 2,869 to 10,906 s each on 16 vCPUs (AMD EPYC).", "force constants on the learned potential PET-MAD, from which DFT's optimiser starts, 15 runs (186 to 187 atoms): 87 to 299 s each on 8 vCPUs (AMD EPYC, Intel Xeon).", "r²SCAN relaxations of forms, paths and saddles in the DFT code, 16 runs (186 to 187 atoms): 35 to 147 s each on one H100.", "r²SCAN single point, with a search for lower electronic states, in the DFT code, 12 runs (96 to 187 atoms): 45 to 153 s each on one H100.", "PBEsol stresses of the perfect crystal, for its lattice, in the DFT code (2 atoms): 13 s on 16 vCPUs (AMD EPYC).", "PBEsol single point, with a search for lower electronic states, in the DFT code, 5 runs (186 to 187 atoms): 42 to 73 s each on one H100.", "RPBE stresses of the perfect crystal, for its lattice, in the DFT code (2 atoms): 13 s on 16 vCPUs (AMD EPYC).", "RPBE single point, with a search for lower electronic states, in the DFT code, 5 runs (186 to 187 atoms): 51 to 87 s each on one H100.", "PBEsol single point, with a search for lower electronic states, in the DFT code (187 atoms): 71 s on one H200.", "RPBE single point, with a search for lower electronic states, in the DFT code (187 atoms): 74 s on one H200.", "r²SCAN relaxations of forms, paths and saddles in the DFT code, 13 runs (95 to 96 atoms): 249 to 952 s each on 8 vCPUs (AMD EPYC 9755).", "PBEsol single point, with a search for lower electronic states, in the DFT code, 5 runs (95 to 96 atoms): 355 to 767 s each on 8 vCPUs (AMD EPYC, AMD EPYC 9755).", "RPBE single point, with a search for lower electronic states, in the DFT code, 5 runs (95 to 96 atoms): 338 to 1,048 s each on 8 vCPUs (AMD EPYC, AMD EPYC 9755).", "r²SCAN single point, with a search for lower electronic states, in the DFT code, 4 runs (95 atoms): 1,302 to 1,543 s each on 8 vCPUs (AMD EPYC 9755).", "r²SCAN single point, with a search for lower electronic states, in the DFT code (96 atoms): 357 s on 16 vCPUs (AMD EPYC)."]}